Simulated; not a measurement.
{"formula": "Co13Ni3", "space_group": "Amm2", "property": "magnetocrystalline anisotropy and orbital moments", "method": {"name": "r²SCAN with spin–orbit coupling, in the projected form, by second variation, summed by tetrahedra, without the spins' canting", "program": "dft", "known_error": "On 20 ferromagnetic metals in our tests, given their measured structures and orders, it had the measured easy direction for 16 and the anisotropy constant within a factor of two for 10, but another order can reverse its sign. r²SCAN has no unique form for spins that can tilt. On 60 random magnets with small cells, in the DFT code but with smearing, older PAW data and coarser k-meshes, the spin–orbit part in its multicollinear form, which we trust less, differed from the projected form's by a median of 21%, and had the other sign for 6."}, "notes": ["The anisotropy field is 2K/M, the magnetic hardness is √(K/μ₀M²), and the bound on the energy product is for a coercivity as large as that field.", "The anisotropy is for 0 K, and includes the dipolar energy. We haven't tested the orbital moments against measurements.", "An element's sites are numbered as they come in the structure.", "The remaining notes are on the crystal's structure and ground state.", "r²SCAN puts the magnetic metals Cr, Fe and Co too low in energy beside many of their compounds, so one that has been made can seem unstable, most of all where that element is among its competing phases.", "r²SCAN can give a metal moments that are too large, or that the real one lacks, and can choose the wrong order."], "structure": {"cell": {"a": 4.94, "b": 8.02, "c": 8.581}, "sites": [["Co", "2a", 0, 0, 0.0022], ["Co", "2a", 0, 0, 0.5021], ["Co", "2b", 0.5, 0, 0.5], ["Co", "4c", 0.2523, 0, 0.2487], ["Co", "4d", 0, 0.2508, 0.1675], ["Co", "4e", 0.5, 0.25, 0.1652], ["Co", "8f", 0.2498, 0.2501, 0.4162], ["Ni", "2b", 0.5, 0, 1], ["Ni", "4c", 0.2508, 0, 0.7508]], "relaxed_in": "r²SCAN", "starting_structure": "a calculated one from the Alexandria database"}, "values": {"anisotropy_constant_MJ_per_m3": 0.4, "anisotropy_energy_meV_per_magnetic_atom": 0.026, "easy_axis": "b", "hard_axis": "c", "direction_is_clear_of_the_k_point_error": true, "anisotropy_field_T": 0.57, "magnetic_hardness_parameter": 0.41, "bound_on_the_energy_product_kJ_per_m3": 532, "spin_magnetisation_T": 1.74, "orbital_moments_μB": {"spins along b": {"Co1": 0.08, "Co2": 0.081, "Co3": 0.091, "Co4": 0.083, "Co5": 0.081, "Co6": 0.081, "Co7": 0.08, "Ni1": 0.043, "Ni2": 0.047}, "spins along a": {"Co1": 0.08, "Co2": 0.079, "Co3": 0.079, "Co4": 0.082, "Co5": 0.082, "Co6": 0.075, "Co7": 0.08, "Ni1": 0.046, "Ni2": 0.039}}}, "ground_state": {"method": "r²SCAN", "program": "dft", "energy_above_hull_meV_per_atom": 25, "magnetic_order": "ferromagnetic"}, "notes_on_the_results": {"notes": ["Spin–orbit coupling is added to the collinear state by second variation. In r²SCAN the spin moments within atomic spheres are Co1 1.93, Co2 1.92, Co3 1.92, Co4 1.90, Co5 1.93, Co6 1.94, Co7 1.93, Ni1 0.78, Ni2 0.80 μB. The magnetic atoms are taken to be those of Co1, Co2, Co3, Co4, Co5, Co6, Co7, Ni1 and Ni2.", "The easiest direction is b. Spins along a cost 0.0263 meV per magnetic atom more, and along c, the hardest, 0.0280. The barrier between the first two is K = 0.397 MJ/m³, to within about 0.059 from the k-points and how they are summed.", "In meV per magnetic atom, the energy along a less that along b is made of +0.0298 from spin–orbit coupling in second variation with smearing, −0.0019 from removing the smearing and −0.0016 from the dipolar fields between the atoms (without a sample's shape). Half the change in each element's spin–orbit energy is Co +0.0148, Ni +0.0145. That splits what two elements cause together equally between them, and would add up to the first part if second order were exact.", "Orbital moments are means over a site's atoms, projected on orthogonalised (Löwdin) atomic orbitals, in second variation, and positive where parallel to the atom's spin.", "The dipolar part is summed over the spin density of the run without spin–orbit coupling. It leaves out each atom's field on itself, taking an atom to be all the points that lie nearest to it. With touching spheres as the atoms, it would be −0.0015 meV per magnetic atom, in place of −0.0016.", "In its projected form, r²SCAN sees the spin density only along the direction that is being tested, so a tilt of the spins away from that direction has no exchange field. Symmetry lets the spins cant when they lie along some of these directions. The projected form leaves out the energy of that canting, which can exceed the whole anisotropy, and reverse its sign.", "The finest k-mesh has 2,000 points. The directions' energies are summed on it by tetrahedra, which have no smearing but converge more slowly with the k-mesh. The density, the spin and orbital moments and the elements' shares have a Gaussian smearing of 0.1 eV. The PAW data and the cutoff, of 561 eV, are the defaults of the DFT code."]}, "run_times": {"this_property": ["r²SCAN single point (16 atoms, 250 k-points, spin-polarised): 48 s on 8 vCPUs (Intel Xeon).", "NumPy and SciPy, dipolar sum over the spin density: 5 s on 8 vCPUs (Intel Xeon).", "r²SCAN single point with force-theorem magnetic anisotropy, continued from the converged state (16 atoms, 250 k-points, 2,000-point k-mesh for the non-self-consistent bands, spin-polarised): 13 min on 8 vCPUs (Intel Xeon).", "Together these used 1.8 vCPU-hours."]}}